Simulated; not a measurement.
{"formula": "Bi2CuScSe5", "space_group": "Cmc2_1", "property": "relaxed structure and formation energy", "method": {"name": "r²SCAN+rVV10", "program": "dft"}, "notes": ["A learned potential took the relaxation's first steps, and DFT finished it. No distortion of lower symmetry was looked for, except any that an order of spins or orbitals brings, so the crystal may be unstable against one.", "The values with spin–orbit coupling rest on a further run, with no atom moved. All the others leave it out. In our tests on four compounds of Pb, formation energies lay 0.12 eV per atom below measured enthalpies on average without the coupling, and 0.03 below with it.", "The hull is built from a list of measured and predicted phases of these elements, in the same method. Most of those were relaxed by a learned potential and then loosely by DFT, which in a few left the potential's cell as it was.", "In our tests the cohesive energies of 22 transition metals missed by 0.4 eV per atom on average, and a compound carries its elements' errors in proportion.", "Without spin–orbit coupling, which lowers free atoms of Tl, Pb, Bi and Po, the cohesive energy is too high.", "A label such as Bi1 counts that element's sites, in the structure's order.", "Our list of phases has no other structure of this formula, so none was compared.", "Its band edges weren't searched for again with spin–orbit coupling, so its gap with that may be too wide. Its two gaps alone don't show whether spin–orbit coupling has inverted the bands.", "r²SCAN+rVV10 puts Cu's and Ag's filled d levels too high, so such a compound's gap is typically 0.6 to 1.1 eV too narrow, and can close.", "With spin–orbit coupling a gap in r²SCAN+rVV10 is usually too narrow, unless the bands are inverted, so it needn't be nearer the real one than the gap without."], "caution": "Some of these results are doubtful; see the notes after them.", "values": {"formation_energy_eV_per_atom": -0.791, "energy_above_hull_meV_per_atom": 28, "cohesive_energy_eV_per_atom": 3.79, "band_gap_eV": 0.73, "gap_is_direct": true, "least_direct_gap_eV": 0.73, "density_g_per_cm3": 6.8, "volume_Å3_per_atom": 24.99, "magnetic_order": "none", "formation_energy_with_spin_orbit_eV_per_atom": -0.743, "band_gap_with_spin_orbit_eV": 0.47, "least_direct_gap_with_spin_orbit_eV": 0.47, "dimensions_of_bonding": 3, "is_polar": true, "nearest_neighbours_Å": {"Cu–Se": 2.39, "Sc–Se": 2.67, "Bi–Se": 2.74}, "neighbours": {"Bi1": "5 Se (1 at 2.76, 2 at 2.77 and 2 at 3.18 Å) [2 more Se at 3.76 Å]", "Bi2": "7 Se (3 at 2.74 to 2.79 and 4 at 3.25 to 3.48 Å) [1 more Se at 3.74 Å]", "Cu": "4 Se (3 at 2.39 and 1 at 2.44 Å) and 2 Sc at 3.01 Å [CuSe₄, with angles of 92, 109, 113 and 115°]", "Sc": "6 Se at 2.67 to 2.79 Å and 2 Cu at 3.01 Å [ScSe₆ octahedron, angles 84 to 98°]", "Se1": "2 Cu at 2.39 Å (113° apart), 1 Sc at 2.74 Å and 1 Bi at 2.76 Å", "Se2": "3 Bi (1 at 2.74 and 2 at 3.18 Å) and 2 Sc at 2.77 Å", "Se3": "1 Cu at 2.44 Å, 2 Sc at 2.67 Å and 2 Bi at 3.25 Å", "Se4": "1 Sc at 2.79 Å and 2 Bi at 2.79 Å", "Se5": "1 Cu at 2.39 Å and 4 Bi (2 at 2.77 and 2 at 3.48 Å)"}, "shortest_distances_of_other_pairs_Å": {"Bi–Sc": 3.75, "Bi–Bi": 3.99, "Cu–Cu": 3.99, "Sc–Sc": 3.99}, "lowest_mixture_of_other_formulas": [{"formula": "Bi2Se3", "space_group": "R-3m", "share_of_atoms": 0.556, "formation_energy_eV_per_atom": -0.439, "structure_is_from": "the Materials Project"}, {"formula": "CuScSe2", "space_group": "C2/m", "share_of_atoms": 0.444, "formation_energy_eV_per_atom": -1.295, "structure_is_from": "the Materials Project"}], "energy_above_that_mixture_meV_per_atom": 28}, "structure": {"cell": {"a": 3.994, "b": 18.183, "c": 12.387}, "sites": [["Bi", "4a", 0, 0.0962, 0], ["Bi", "4a", 0, 0.1402, 0.4013], ["Cu", "4a", 0, 0.4231, 0.1891], ["Sc", "4a", 0, 0.1968, 0.7358], ["Se", "4a", 0, 0.0503, 0.7875], ["Se", "4a", 0, 0.2909, 0.3893], ["Se", "4a", 0, 0.3062, 0.0926], ["Se", "4a", 0, 0.3501, 0.7444], ["Se", "4a", 0, 0.4922, 0.0246]], "relaxed_in": "r²SCAN+rVV10", "before_relaxation": {"source": "a calculated one from the Alexandria database", "space_group": "Cmc2_1", "cell": {"a": 4.032, "b": 19.02, "c": 12.716}, "sites": [["Bi", "4a", 0, 0.0859, 0], ["Bi", "4a", 0, 0.1543, 0.4179], ["Cu", "4a", 0, 0.4197, 0.1926], ["Sc", "4a", 0, 0.1941, 0.7489], ["Se", "4a", 0, 0.0516, 0.7891], ["Se", "4a", 0, 0.2989, 0.4015], ["Se", "4a", 0, 0.3039, 0.1074], ["Se", "4a", 0, 0.3411, 0.7639], ["Se", "4a", 0, 0.4854, 0.0277]]}}, "notes_on_the_results": {"notes": ["Through its 5 Se, Bi1 shares a face with 1 Sc, edges with 3 Bi, and corners with 4 Bi (Bi–Se–Bi 128 to 147°), 4 Cu and 2 Sc. Through its 7 Se, Bi2 shares faces with 2 Bi, edges with 1 Bi, 2 Cu and 3 Sc, and corners with 4 Bi and 2 Sc. Through its 4 Se, Cu shares edges with 2 Bi and 2 Sc, and corners with 4 Bi and 2 Cu (Cu–Se–Cu 113°). Through its 6 Se, Sc shares a face with 1 Bi, edges with 3 Bi, 2 Cu and 2 Sc, and corners with 4 Bi.", "The strongest bonds, judged by their lengths, form layers, but the longer bonds between those add up to enough for the network to count as three-dimensional. They wouldn't if all were about 0.1 Å longer, so calling it three-dimensional says little about how firmly the layers hold.", "The formation energy is relative to rhombohedral Bi, fcc Cu, hcp Sc (ferromagnetic in r²SCAN+rVV10, unlike the real metal; the moments lower that metal by about 40 meV per Sc atom) and trigonal Se.", "No moments survive from a start with parallel spins.", "The band gap is direct, at Γ."], "on_the_method": {"known_error": "On compounds with a large volume per atom in our tests, it missed measured formation enthalpies by 0.06 eV per atom and volumes by 1.7% on average. Its competing phases and elements may have used any of our builds. Put on one zero, their energies agreed within 0.13 meV per atom in nine of ten, but about one magnetic run in fifty ended in another state."}}, "run_times": {"relaxation_and_ground_state": ["The learned potential PET-MAD, first guess at the structure, which DFT may not use (18 atoms): 9 s on 4 vCPUs (AMD EPYC).", "r²SCAN+rVV10 single point, 2 runs (18 atoms): 30 s (40 k-points) and 33 s (20 k-points, spin-polarised) on 4 vCPUs (AMD EPYC).", "r²SCAN+rVV10 single point (18 atoms, 80 k-points): 17 s on 16 vCPUs (AMD EPYC).", "r²SCAN+rVV10 relaxation, 2 runs (18 atoms): 11 s (80 k-points, 2 steps) and 46 s (81 k-points, 10 steps) on 16 vCPUs (AMD EPYC).", "r²SCAN+rVV10 single point with band energies, 2 runs (18 atoms, 80 k-points): 17 s (bands at 4 k-points) and 39 s (bands at 86 k-points) on 16 vCPUs (AMD EPYC).", "r²SCAN+rVV10+SOC single point with band energies (18 atoms, 40 k-points, bands at 11 k-points): 61 s on 16 vCPUs (AMD EPYC).", "Together these used 56 vCPU-minutes."]}}